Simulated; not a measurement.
{"material": "amorphous Ge₂₉Sb₁₉Si₁₃Se₃₉", "family": "selector and phase-change alloys", "design": {"base": "Se", "second": "Si", "second_percent": 13, "third": "Ge", "third_percent": 29, "fourth": "Sb", "fourth_percent": 19}, "nominal_atomic_percent": {"Ge": 29.0, "Sb": 19.0, "Se": 39.0, "Si": 13.0}, "method": "One cell of this glass, which learned potentials quenched from the melt and DFT then relaxed. One cell's values scatter about the glass's. The melts were cooled under a load, which was chosen to bring six trial glasses near their measured densities. So fast a quench leaves more disorder than a real glass has, and the composition may really crystallise or unmix. The cells were relaxed in r²SCAN+rVV10 at one k-point, without spin, first by VASP and then more tightly by our DFT code, which moved this cell's atoms by up to 0.03 Å. The density, the neighbours, the spectrum and HSE06's levels are our DFT code's, of the cells as it left them. The moduli, the formation energy and any dielectric constant are VASP's, of the cells as VASP had left them. A cell counts as relaxed if no force is over 0.15 eV/Å. A learned potential proposes how the ions follow a strain or a field, and directions in which it slides are pinned. That can leave one cell's modulus a fifth too high. The moduli are Voigt's averages, an upper bound. Neighbours are counted within 0.4 Å of the sum of their covalent radii but not across four-membered rings, and their means are over the atoms. The mean bond length averages each kind of bond's median. The formation energy is from the elements' crystals and molecules, whose runs had their own cutoff and k-meshes, with no correction. The electrons' responses are plain r²SCAN's. The spectrum is our DFT code's, of independent electrons on a 2×2×2 mesh, with the empty bands raised by HSE06's shift. Tauc's line is fitted where α is 100,000 to 400,000 per cm. The index is at 1550 nm, from that spectrum alone. The index leaves out the defects' absorption, below the Tauc gap or under 0.25 eV in r²SCAN. From that cut up to the foot of the range of Tauc's fit, or to 0.2 eV above the cut if that is higher, ε₂ is capped by a curve of Tauc's form, (1 − cut/E)², which is scaled to meet the spectrum there, so that ε₂ falls to zero with no step. That shape is a choice. The cut, and the share of ε₂ that the cap keeps, are the whole glass's. A nearly gapless cell's index can be a fifth from the others'. In plain r²SCAN this cell's gap is 0.31 eV at Γ, but 0.24 eV on the spectrum's mesh, so a gap at Γ overstates its band gap.", "check_against_measurements": {"summary": "Against measurements on chalcogenide films and glasses, this method's mean error, and its root-mean-square error in a change, were: density 3% low and 4% (32 cases, and 1 with no value); Young's modulus 14% low and 20% (32 cases); index 7% high and 11% (18 cases); dielectric constant κ 4% high and 24% (8 cases, and 2 with no value); Tauc gap 22% low and 29% (27 cases). Over amorphous materials of all sorts, they were 1% high and 2% for 50 bond lengths, and 1% high and 13% for 53 coordination numbers. Between like materials the Tauc gap did no better than predicting no change. There were too few cases to judge dielectric constant κ. No formation energy or thermal conductivity was compared. The check didn't have the cap on the spectrum, or our DFT code's relaxation, spectra and levels, so the errors with those are untested.", "properties": {"density": {"bar": "met", "least_change_taken_as_resolved": "10%"}, "Young's modulus": {"bar": "missed, with an error in a change of 20%, against a bar of 13% and 44% for predicting no change", "least_change_taken_as_resolved": "22%"}, "refractive index": {"bar": "missed, with an error in a change of 11%, against a bar of 3.5% and 22% for predicting no change", "least_change_taken_as_resolved": "13%"}, "mean bond length": {"bar": "missed, with an error in a change of 2.7% among films, against a bar of 2% and 22% for predicting no change", "least_change_taken_as_resolved": "4%"}, "mean coordination number": {"bar": "missed, with an error in a change of 13% (15% among films), against a bar of 10% and 69% for predicting no change", "least_change_taken_as_resolved": "17%"}}, "failed": {"Tauc gap, between like materials": "an error in a change of 29%, against a bar of 9% and 24% for predicting no change"}}, "atoms_in_the_cell": {"Ge": 28, "Sb": 18, "Se": 38, "Si": 13}, "density_g_per_cm3": 4.528, "youngs_modulus_gpa": null, "mean_coordination": 3.01, "mean_bond_length_angstrom": 2.491, "formation_energy_ev_per_atom": -0.106, "refractive_index": null, "tauc_gap_ev": null, "bulk_modulus_gpa": null, "shear_modulus_gpa": null, "hse06_gap_between_levels_at_gamma_ev": 0.484, "failures": ["It gave no response to a field. As VASP had left it, its gap in r²SCAN is under 0.25 eV on the spectrum's finer mesh, which is too narrow for a finite field, and its response is left out."], "structure_from_the_learned_potential": {"cubic_cell_side_angstrom": 14.029, "positions_angstrom": {"Ge": [[10.457, 3.811, 13.289], [9.233, 12.091, 4.762], [1.256, 5.954, 7.562], [3.431, 6.539, 13.073], [9.552, 1.485, 13.062], [2.77, 9.153, 11.672], [5.685, 1.624, 9.638], [2.966, 2.668, 12.275], [9.178, 0.942, 1.471], [10.204, 5.573, 11.557], [12.16, 5.605, 10.01], [3.511, 3.898, 5.104], [8.088, 4.825, 10.546], [6.111, 1.606, 7.196], [12.217, 3.717, 2.324], [11.102, 11.34, 1.484], [0.51, 8.564, 8.565], [9.014, 4.281, 8.354], [8.017, 2.994, 6.482], [2.492, 0.803, 7.727], [8.145, 4.504, 4.595], [13.214, 10.155, 0.743], [9.31, 0.209, 8.041], [11.45, 13.806, 1.536], [4.686, 3.982, 1.107], [11.417, 3.867, 8.424], [4.49, 5.217, 3.238], [6.134, 12.419, 9.242]], "Sb": [[10.565, 5.658, 4.88], [12.092, 3.406, 5.91], [6.148, 6.633, 10.128], [8.324, 1.321, 10.452], [4.035, 1.293, 5.559], [7.664, 12.735, 11.405], [12.813, 13.404, 3.935], [6.13, 6.828, 12.995], [6.415, 3.973, 12.771], [4.533, 3.86, 10.498], [7.122, 13.173, 6.915], [2.184, 4.374, 0.167], [12.148, 0.592, 13.096], [10.004, 1.387, 5.748], [9.143, 6.684, 7.152], [8.028, 3.356, 2.145], [9.605, 11.059, 10.013], [3.685, 13.421, 9.813]], "Se": [[10.989, 12.674, 8.558], [3.958, 12.334, 1.285], [11.441, 11.191, 3.948], [0.276, 9.554, 2.779], [9.045, 10.257, 1.115], [2.428, 11.657, 4.931], [4.006, 9.523, 7.971], [13.989, 6.631, 5.565], [7.708, 7.517, 2.656], [7.272, 13.549, 1.592], [8.876, 9.786, 5.6], [3.577, 5.537, 6.841], [1.366, 3.5, 4.115], [6.036, 10.734, 3.36], [1.159, 10.419, 10.282], [13.497, 10.202, 6.992], [5.832, 7.745, 5.63], [11.408, 11.03, 11.929], [13.325, 8.259, 13.306], [0.526, 11.806, 13.645], [7.396, 8.798, 9.334], [13.438, 5.832, 2.037], [4.94, 1.928, 2.378], [2.785, 6.893, 3.054], [1.611, 2.993, 8.352], [10.066, 4.875, 1.43], [12.745, 3.087, 13.834], [12.124, 1.917, 9.68], [0.372, 13.769, 7.271], [2.645, 8.644, 13.985], [4.852, 10.259, 11.65], [1.158, 1.249, 11.523], [0.099, 4.782, 11.065], [4.463, 0.896, 12.929], [1.541, 0.883, 1.414], [2.676, 6.99, 10.791], [9.728, 7.746, 12.455], [10.846, 8.429, 8.103]], "Si": [[1.178, 11.671, 6.883], [7.188, 9.026, 4.327], [5.604, 10.134, 9.471], [0.179, 2.716, 10.114], [0.789, 11.727, 3.333], [0.931, 5.687, 3.735], [3.771, 0.551, 1.013], [12.413, 7.937, 9.688], [2.672, 11.251, 8.646], [1.69, 12.619, 1.393], [8.01, 11.678, 2.655], [11.676, 8.764, 11.812], [6.493, 6.201, 4.083]]}}, "structure_relaxed_by_dft": {"cubic_cell_side_angstrom": 14.068, "positions_angstrom": {"Ge": [[10.55, 3.848, 13.278], [9.265, 12.15, 4.714], [1.137, 5.993, 7.604], [3.497, 6.508, 13.077], [9.625, 1.556, 13.094], [2.794, 9.152, 11.708], [5.693, 1.609, 9.801], [3.041, 2.691, 12.319], [9.209, 0.953, 1.481], [10.276, 5.617, 11.553], [12.215, 5.573, 9.997], [3.473, 3.976, 5.171], [8.129, 4.935, 10.552], [6.078, 1.644, 7.311], [12.25, 3.73, 2.332], [11.219, 11.34, 1.482], [0.476, 8.532, 8.595], [9.013, 4.232, 8.383], [7.981, 2.977, 6.5], [2.448, 0.788, 7.749], [8.096, 4.493, 4.596], [13.318, 10.205, 0.694], [9.376, 0.235, 8.076], [11.473, 13.823, 1.57], [4.852, 4.04, 1.13], [11.416, 3.796, 8.475], [4.457, 5.255, 3.259], [6.067, 12.466, 9.154]], "Sb": [[10.556, 5.603, 4.905], [12.094, 3.369, 5.96], [6.186, 6.691, 10.12], [8.4, 1.256, 10.529], [4.02, 1.382, 5.641], [7.615, 12.75, 11.344], [12.845, 13.429, 3.934], [6.199, 6.766, 13.0], [6.576, 3.943, 12.561], [4.501, 3.916, 10.435], [7.157, 13.302, 6.925], [2.312, 4.362, 0.203], [12.21, 0.658, 13.228], [9.996, 1.404, 5.723], [9.127, 6.596, 7.17], [8.019, 3.377, 2.097], [9.634, 11.053, 10.07], [3.608, 13.407, 9.767]], "Se": [[10.933, 12.562, 8.438], [3.993, 12.428, 1.359], [11.472, 11.206, 3.966], [0.306, 9.603, 2.757], [9.182, 10.244, 1.08], [2.39, 11.649, 4.983], [3.924, 9.572, 8.001], [13.974, 6.698, 5.595], [7.79, 7.489, 2.713], [7.346, 13.521, 1.503], [8.852, 9.901, 5.656], [3.475, 5.631, 6.898], [1.341, 3.559, 4.149], [6.119, 10.718, 3.256], [1.078, 10.358, 10.358], [13.471, 10.196, 7.054], [5.867, 7.806, 5.653], [11.562, 11.076, 11.872], [13.411, 8.291, 13.322], [0.591, 11.893, 13.667], [7.383, 8.899, 9.325], [13.382, 5.898, 2.11], [5.016, 1.97, 2.483], [2.756, 6.956, 3.109], [1.605, 2.943, 8.429], [10.103, 4.875, 1.391], [12.85, 3.144, 13.887], [12.152, 1.884, 9.79], [0.313, 13.801, 7.296], [2.725, 8.627, 14.019], [4.833, 10.348, 11.666], [1.19, 1.25, 11.66], [0.12, 4.782, 11.091], [4.506, 0.92, 13.035], [1.568, 0.918, 1.497], [2.715, 7.002, 10.801], [9.81, 7.801, 12.432], [10.801, 8.386, 8.122]], "Si": [[1.094, 11.692, 6.92], [7.245, 9.057, 4.332], [5.551, 10.195, 9.476], [0.189, 2.675, 10.212], [0.795, 11.774, 3.333], [0.89, 5.753, 3.768], [3.824, 0.621, 1.101], [12.426, 7.902, 9.663], [2.547, 11.254, 8.718], [1.724, 12.689, 1.41], [8.11, 11.664, 2.603], [11.778, 8.794, 11.803], [6.472, 6.226, 4.106]]}}, "structure_as_vasp_had_left_it": {"cubic_cell_side_angstrom": 14.075, "positions_angstrom": {"Ge": [[10.558, 3.857, 13.286], [9.266, 12.167, 4.713], [1.135, 5.994, 7.613], [3.496, 6.514, 13.088], [9.624, 1.564, 13.103], [2.796, 9.164, 11.714], [5.7, 1.611, 9.821], [3.036, 2.687, 12.333], [9.213, 0.953, 1.484], [10.284, 5.623, 11.555], [12.228, 5.573, 10.0], [3.482, 3.981, 5.172], [8.134, 4.927, 10.559], [6.079, 1.649, 7.323], [12.259, 3.732, 2.344], [11.226, 11.341, 1.483], [0.482, 8.534, 8.597], [9.023, 4.234, 8.384], [7.987, 2.976, 6.502], [2.446, 0.787, 7.749], [8.101, 4.499, 4.6], [13.324, 10.203, 0.693], [9.382, 0.23, 8.073], [11.481, 13.828, 1.57], [4.847, 4.044, 1.122], [11.428, 3.795, 8.474], [4.461, 5.264, 3.256], [6.072, 12.476, 9.154]], "Sb": [[10.571, 5.612, 4.902], [12.111, 3.367, 5.953], [6.186, 6.69, 10.125], [8.416, 1.256, 10.535], [4.025, 1.381, 5.64], [7.623, 12.752, 11.352], [12.846, 13.429, 3.947], [6.205, 6.778, 13.014], [6.579, 3.944, 12.587], [4.501, 3.924, 10.452], [7.156, 13.31, 6.915], [2.298, 4.365, 0.207], [12.212, 0.66, 13.226], [10.004, 1.399, 5.714], [9.127, 6.605, 7.168], [8.02, 3.383, 2.094], [9.638, 11.041, 10.071], [3.607, 13.418, 9.776]], "Se": [[10.932, 12.553, 8.428], [3.99, 12.435, 1.368], [11.471, 11.202, 3.969], [0.304, 9.601, 2.762], [9.185, 10.248, 1.074], [2.39, 11.649, 4.987], [3.923, 9.576, 8.008], [13.98, 6.699, 5.598], [7.807, 7.5, 2.724], [7.348, 13.526, 1.496], [8.84, 9.921, 5.671], [3.476, 5.636, 6.903], [1.344, 3.563, 4.151], [6.121, 10.723, 3.249], [1.077, 10.37, 10.366], [13.479, 10.2, 7.055], [5.86, 7.817, 5.65], [11.58, 11.083, 11.868], [13.423, 8.289, 13.322], [0.589, 11.901, 13.681], [7.386, 8.904, 9.327], [13.394, 5.902, 2.109], [5.019, 1.974, 2.487], [2.754, 6.965, 3.112], [1.605, 2.944, 8.436], [10.111, 4.883, 1.395], [12.859, 3.146, 13.893], [12.16, 1.881, 9.796], [0.308, 13.805, 7.296], [2.727, 8.638, 14.028], [4.839, 10.357, 11.67], [1.188, 1.241, 11.665], [0.127, 4.78, 11.1], [4.505, 0.916, 13.051], [1.567, 0.915, 1.509], [2.717, 7.009, 10.808], [9.819, 7.814, 12.429], [10.813, 8.391, 8.119]], "Si": [[1.094, 11.696, 6.924], [7.246, 9.068, 4.337], [5.555, 10.2, 9.48], [0.19, 2.671, 10.22], [0.793, 11.772, 3.339], [0.89, 5.757, 3.77], [3.823, 0.621, 1.111], [12.435, 7.906, 9.664], [2.545, 11.26, 8.723], [1.721, 12.693, 1.419], [8.113, 11.668, 2.596], [11.792, 8.801, 11.803], [6.478, 6.237, 4.107]]}}, "electronic_dielectric_constant": null, "notes_on_the_results": {"why_null": "Values of refractive_index and tauc_gap_ev that aren't known to be sound are left out. Values of youngs_modulus_gpa, bulk_modulus_gpa and shear_modulus_gpa that aren't known to be sound are left out."}, "run_times": ["melt and quench on a learned NEP in LAMMPS, and an anneal on PET-MAD-S 1.6, 6 runs (97 to 103 atoms): 2,066 to 2,221 s each on 4 vCPUs (AMD EPYC).", "r²SCAN+rVV10 relaxation in our DFT code, 6 runs (97 to 103 atoms): 60 to 116 s each on 8 vCPUs (AMD EPYC).", "r²SCAN optical spectrum and HSE06 levels in our DFT code, 6 runs (97 to 103 atoms): 91 to 240 s each on 16 vCPUs (AMD EPYC)."]}